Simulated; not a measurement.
{"formula": "Mg2OSe", "space_group": "Pmmn", "property": "point defect", "of": {"defect": "O vacancy"}, "method": {"name": "r²SCAN supercell at one k-point, searched from several starting structures in PBEsol, relaxed in VASP, given its energies by single points in our DFT code, corrected for its size, and set against HSE06's band edges", "program": "VASP 6.6.1 for the supercells' structures, with our DFT code for their energies, our DFT code for the band edges and the permittivity, and pydefect 0.10.1 for the correction", "known_error": "Seven anion vacancies' levels were 0.6 eV from measured ones on average; formation energies were 0.5 eV off for Schottky and Frenkel pairs, nearly all in halides, and a like calculation of neutral oxygen vacancies was 0.8 eV off. All those tests but the oxygen vacancies' had VASP's energies for the supercells, and not our DFT code's. The cells weren't relaxed again in our DFT code, which would usually change the energies only slightly. A capture's relaxation and emission peak are more sensitive to that."}, "notes": ["Charges from +2 to 0 were calculated, in a supercell of 64 atoms whose images lie 10.9 Å apart. There, at one mean-value k-point, away from Γ, VASP relaxed six defect structures with PBEsol, and then, with r²SCAN, the best at each charge that the defect held. A relaxation stops, often at its first step in the second functional, once it is predicted to gain under 4 meV more in the first or 8 meV in the second, and that gain is counted. One that runs out of steps may have up to 50 meV left. The size correction (after Kumagai and Oba) uses a static permittivity of 12.6 to 15.2 by axis.", "Aligned by the mean electrostatic potential, HSE06's valence-band top lies 0.36 eV below r²SCAN's, and its conduction-band bottom 0.12 eV below r²SCAN's, whose gap is 3.33 eV with the supercell's settings. Unless it is said below, a deep level stays put while those edges move, so its depth changes by that edge's shift.", "The remaining notes are on the crystal's structure and ground state.", "The gap in r²SCAN is typically 20 to 30% too narrow, by our tests."], "caution": "Some of these results are doubtful; see the notes after them.", "structure": {"origin_choice": 2, "cell": {"a": 3.684, "b": 4.047, "c": 8.092}, "sites": [["Mg", "2a", 0.25, 0.25, 0.1697], ["Mg", "2b", 0.25, 0.75, 0.4538], ["O", "2a", 0.25, 0.25, 0.4237], ["Se", "2a", 0.25, 0.25, 0.8339]], "relaxed_in": "r²SCAN", "starting_structure": "a calculated one from the Alexandria database"}, "values": {"host_band_gap_eV": 3.57, "stable_charges": [2, 1, 0], "further_charges_may_be_stable": true, "transition_levels": [{"charges": "+2/+1", "above_valence_band_eV": 1.1, "below_conduction_band_eV": 2.47}, {"charges": "+1/0", "above_valence_band_eV": 1.85, "below_conduction_band_eV": 1.72}], "formation_energy_with_fermi_level_at_valence_band_top_eV": {"+2": -1.97, "+1": -0.87, "0": 0.99}, "formation_energy_with_fermi_level_in_mid_gap_eV": 0.92, "growth_for_these_energies": {"favours_the_defect": "most", "chemical_potentials_from_elements_at_0_K_eV": {"O": -5.95}, "in_equilibrium_with": ["the phases into which the crystal would decompose, in its place", "elemental Mg", "solid MgO from the Materials Project"]}, "opposite_growth": {"chemical_potentials_from_elements_at_0_K_eV": {"O": -3.03}, "in_equilibrium_with": ["the phases into which the crystal would decompose, in its place", "solid MgO from the Materials Project", "solid MgSe from the Materials Project", "solid MgSe₂ from the Materials Project"], "adds_to_formation_energy_eV": 2.91}, "unpaired_electrons": {"+2": 0, "+1": 1, "0": 0}, "capture_of_a_carrier": {"charge_before": 0, "captures": "hole", "zero_phonon_line_eV": 1.85, "relaxation_energy_eV": 0.85, "mean_phonon_energy_meV": 44, "huang_rhys_factor": 19.3, "classical_barrier_to_nonradiative_capture_eV": 0.3, "emission_peak_if_radiative_eV": 1.01, "emission_width_at_300_K_eV": 0.55}}, "ground_state": {"method": "r²SCAN", "program": "our DFT code", "energy_above_hull_meV_per_atom": 71, "magnetic_order": "none"}, "notes_on_the_results": {"notes": ["The formation energies and levels are from single points in our DFT code with r²SCAN, at the same k-point, on the structures that VASP relaxed: the perfect cell's and the defect's at charges of +2, +1 and 0. The elements' energies are our DFT code's too, as the chemical potentials are. The structures, the spins, the orbitals that decide which states count and the relaxation that follows a capture are VASP's. So are r²SCAN's own gap and band edges above.", "At a charge of +2, its 5 nearest Mg (at first 2.04 to 2.09 Å away) move by 0.1 to 0.4 Å outwards. At a charge of +1, with one unpaired electron, its 5 nearest Mg (at first 2.04 to 2.09 Å away) move by up to 0.3 Å outwards. At a charge of 0, its 5 nearest Mg (at first 2.04 to 2.09 Å away) move about 0.05 Å outwards.", "These energies put the crystal 71 meV per atom above its competing phases of other formulas, so it is taken as level with them, which narrows the chemical potentials' range or fixes them.", "At a charge of 0 the defect can capture a hole from the valence-band top, which frees 1.85 eV. The atoms then move, by 2.5 amu^½ Å in mass-weighted distance, and give 0.85 eV to phonons, so the emission peaks at 1.01 eV. Of that relaxation, 0.27 eV is the correction for the cell's size, mostly for the ions' polarisation beyond it. The motion and its forces are only those within the cell. By the forces that set off that motion, the phonons' mean energy is 44 meV, and so the Huang–Rhys factor is 19. That makes the band 0.45 eV wide at half its height in the cold, and 0.55 eV at 300 K. The two states' parabolas cross 0.30 eV up, which is the classical barrier to capture without light. Any error in HSE06's gap passes into these energies. Stiff modes rule the phonons' mean energy, so the Huang–Rhys factor is a lower bound. In our tests in GaN, this method's emission peaks were 0.15 to 0.9 eV too low.", "No run was made at a negative charge, since the search stops where PBEsol shows no level of the defect's own for more electrons, so such a state isn't ruled out.", "O₂ is taken as no richer than at 1000 K and 1 bar, and all else is at 0 K. With the Fermi level less than 0.98 eV above the valence-band top its energy is below zero, so it would form until it had pushed the Fermi level back. No growth is in equilibrium with so unstable a crystal. Its own atoms' chemical potentials are on average 0.07 eV higher than those that are used, and one element's may be many times that, which would shift the formation energies, but not the levels.", "HSE06 often makes so wide a gap too narrow, by a few tenths of an eV or, in the widest, by over 2 eV, so levels may lie further from one edge or both than is given, and one just inside the true gap may be missed. The edges' error also passes into the formation energies of charged states, and of those with a shallow or localised carrier."]}, "run_times": {"this_property": ["Our DFT code, r²SCAN single point (8 atoms, 72 k-points): 5 s on 4 vCPUs (Intel Xeon 6975P-C).", "Our DFT code, HSE06 single point with band energies (8 atoms, 75 k-points, bands at 3 k-points): 28 s on 16 vCPUs (Intel Xeon).", "Our DFT code, r²SCAN single point with band energies (8 atoms, 160 k-points, bands at 4 k-points): 5 s on 4 vCPUs (AMD EPYC 9R45).", "Our DFT code, r²SCAN DFPT Γ-point phonons, permittivity and Born charges with their ground state (8 atoms, 72 k-points, 500-point k-mesh for the density and further k-points of its own for the field's response): 26 s on 16 vCPUs (AMD EPYC).", "pydefect, finite-size charge corrections, 8 runs: 2 to 3 s each on 4 vCPUs, summing to 17 s.", "Our DFT code, r²SCAN single point, 4 runs (1 k-point): from 20 s (63 atoms, charged cell) to 38 s (63 atoms, spin-polarised, charged cell) on 4 vCPUs (Intel Xeon), summing to 1.7 min.", "Its runs, timed or not, include those on the perfect crystal, and any on an element, but not those behind its hull of competing phases."]}}